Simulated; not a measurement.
{"formula": "CaCu3Pt4O12", "space_group": "Im-3", "property": "altermagnetism and spin splitting", "method": {"name": "r²SCAN", "program": "dft", "known_error": "Its classing of a given order agreed with a second analysis for all 137 antiferromagnets in our tests, so it is as sure as the calculated order and structure."}, "notes": ["These values belong to the calculated collinear order, which may well not be the real one, and another order would have others.", "The values leave out spin–orbit coupling.", "The remaining notes are on the crystal's structure and ground state.", "The measured crystal that matches it was made under high pressure, and may be only metastable at normal pressure.", "r²SCAN binds monovalent Cu in oxides too weakly against divalent Cu and the metal, by about 0.1 eV for each Cu atom in our test against measurement. So it makes Cu₂O unstable against CuO and Cu, though the real one is stable.", "A non-collinear magnetic order, of which none was calculated, may be lower.", "r²SCAN can choose the wrong magnetic order, or give one to a crystal that really has none."], "caution": "The crystal's structure or ground state is in some doubt; see the notes after the results.", "values": {"is_altermagnet": false, "largest_spin_moment_within_a_sphere_μB": 0.61}, "structure": {"cell": {"a": 7.503}, "sites": [["Ca", "2a", 0, 0, 0], ["Cu", "6b", 0, 0.5, 0.5], ["Pt", "8c", 0.25, 0.25, 0.25], ["O", "24g", 0, 0.1687, 0.3062]], "relaxed_in": "r²SCAN", "starting_structure": "a measured one from the Crystallography Open Database"}, "ground_state": {"method": "r²SCAN", "program": "dft", "energy_above_hull_meV_per_atom": 38, "magnetic_order": "antiferromagnetic"}, "notes_on_the_results": {"notes": ["In the calculated order, spins are opposed in 1/3 of the Cu–Cu pairs at 3.75 Å and in half at 5.31 Å. The real crystal's pattern can be another.", "It isn't an altermagnet, since a translation takes one spin's atoms to the other's, which makes the two spins' bands the same at every k-point. None of the orders that were searched is one.", "The remaining notes are on the crystal's structure and ground state.", "Without a U, the gap in r²SCAN of a compound with moments on an open d shell can be several times too narrow."]}}